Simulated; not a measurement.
{"formula": "NaSr3BiO6", "space_group": "R-3c", "property": "orbital make-up of the electronic states", "method": {"name": "r²SCAN, with Löwdin's projections of the states", "program": "our DFT code", "known_error": "In our tests on 61 crystals, our DFT code and VASP agreed within 0.05 eV on a centre and 1 point on a share nine times in ten, but another choice of orbitals often changes a share by 10 to 60% of itself, and typically moves a centre by 0.1 eV, or by 0.3 for an early metal's d and 0.7 for a metal's p."}, "notes": ["Our DFT code projects the states on free atoms' orbitals, made orthogonal by Löwdin's method, and our own script averages over energy, so counts and shares are approximate.", "A shell's centre is the mean energy of the middle 80% of its filled states, over all its element's atoms, and its marks are the means around their 10% and 90% points. Its count includes its share of the bonds, so a formally empty shell has one too.", "What a shell has below the lowest energy that is counted, as in the 2s bands of N, O and F, is left out, so its count can be short.", "Energies are from the valence-band top, and states are counted down to −12 eV, or −17 for Bi 6s. A shell may have gaps between its marks, so its centre is a mean and needn't be a level. Weight in a distant band can pull a mark far out, and the centre too.", "The shares of the highest filled and the lowest empty state are means over any states that are degenerate with them. Those within 0.3 eV can differ, since a flatter band nearby can outweigh that state.", "The rest of the states lies in shells that aren't named, such as most elements' outer s, or in no orbital, as between the atoms. Most metals' empty p shells aren't projected on, so their neighbours' counts and shares take in part of that weight.", "The empty d shell of Sr is projected on for the shares, and not for the counts.", "The d shell of Sr is wide enough to take in part of the neighbours' states, so its weight in the filled states can be too high.", "These states are calculated without spin–orbit coupling, which would split Bi 6p.", "The remaining notes are on the crystal's structure and ground state.", "The gap in r²SCAN is typically 20 to 30% too narrow, by our tests."], "values": {"filled_shells": {"Bi 6s": {"electrons_per_atom": 1.0, "centre_eV": -8.03, "lower_mark_eV": -8.9, "upper_mark_eV": -8.0}, "Bi 6p": {"electrons_per_atom": 1.1, "centre_eV": -3.28, "lower_mark_eV": -3.4, "upper_mark_eV": -3.0}, "O 2p": {"electrons_per_atom": 5.2, "centre_eV": -1.2, "lower_mark_eV": -3.2, "upper_mark_eV": -0.3}}, "shares_within_0.3_eV_of_the_valence_band_top_percent": {"O 2p": 96, "Sr 4d": 2, "the rest": 2}, "shares_within_0.3_eV_of_the_conduction_band_bottom_percent": {"O 2p": 40, "Bi 6s": 22, "Sr 4d": 6, "the rest": 32}, "shares_of_the_highest_filled_state_percent": {"O 2p": 98, "Sr 4d": 1, "the rest": 2}, "shares_of_the_lowest_empty_state_percent": {"O 2p": 35, "Bi 6s": 21, "Sr 4d": 6, "the rest": 39}}, "structure": {"cell": {"a": 9.955, "c": 11.739}, "sites": [["Na", "6a", 0, 0, 0.25], ["Sr", "18e", 0.3501, 0, 0.25], ["Bi", "6b", 0, 0, 0], ["O", "36f", 0.0297, 0.1868, 0.397]], "relaxed_in": "r²SCAN", "starting_structure": "a calculated one from the Materials Project"}, "ground_state": {"method": "r²SCAN", "program": "our DFT code", "energy_above_hull_meV_per_atom": 0, "magnetic_order": "none"}, "run_times": {"this_property": ["Our DFT code, r²SCAN single point with density of states, 2 runs (22 atoms, 4×4×4 k-mesh, 8×8×8 k-mesh for the density of states): 20 to 21 s each on 16 vCPUs (AMD EPYC).", "Of these, the runs added for the analysis of the shells (methods run: r²SCAN) used 5.6 vCPU-minutes.", "Of these, the runs added for the analysis of the band edges (methods run: r²SCAN) used 5.3 vCPU-minutes.", "A calculation may also rest on runs that weren't added for it."]}}